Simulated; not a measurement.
{"formula": "BaAl2O4", "space_group": "Ama2", "property": "Raman spectrum", "method": {"name": "harmonic modes at Γ, from force constants, Born charges and Raman tensors by perturbation theory in r²SCAN, with Placzek's formula for a powder's areas at 532 nm and 300 K, off resonance", "program": "The DFT code, with our own scripts for the modes, their symmetries and their areas", "known_error": "In our tests on 40 insulators, half of 110 measured Raman lines were met within 1.4%, and nine in ten within 7%; the line of largest area was the one that is measured strongest in 8 of 10 crystals (whose spectra we took from memory), and no efficiency was set against a measured one."}, "notes": ["Strongest means of largest area. Widths aren't calculated, and a narrow line may stand taller.", "Only a few kinds of bond are examined in naming a mode's motion, so it may also stretch others.", "Stability away from Γ wasn't calculated.", "The remaining notes are on the crystal's structure and ground state.", "The gap in r²SCAN is typically 20 to 30% too narrow, by our tests."], "structure": {"cell": {"a": 8.808, "b": 9.124, "c": 5.172}, "sites": [["Ba", "4b", 0.25, 0.003, 0], ["Al", "8c", 0.0546, 0.3303, 0.0111], ["O", "4a", 0, 0, 0.6385], ["O", "4b", 0.25, 0.3181, 0.066], ["O", "8c", 0.0252, 0.3191, 0.6759]], "relaxed_in": "r²SCAN", "starting_structure": "a calculated one from the Open Quantum Materials Database"}, "values": {"lines_allowed_by_symmetry": 39, "strongest_line_cm-1": 412, "strongest_line_percent_of_area": 21, "strongest_line_efficiency_1e-9_per_cm_per_sr": 18, "total_efficiency_1e-9_per_cm_per_sr": 84, "lines": [{"frequency_cm-1": 35, "symmetry": "B2", "area_percent_of_strongest": null, "kinetic_energy_and_motion": "O 99%"}, {"frequency_cm-1": 72, "symmetry": "B1", "area_percent_of_strongest": 31, "kinetic_energy_and_motion": "O 67%, Al 26%"}, {"frequency_cm-1": 83, "symmetry": "B2", "area_percent_of_strongest": 31, "kinetic_energy_and_motion": "Ba 99%"}, {"frequency_cm-1": 93, "symmetry": "A1", "area_percent_of_strongest": 52, "kinetic_energy_and_motion": "Ba 91%"}, {"frequency_cm-1": 98, "symmetry": "A1", "area_percent_of_strongest": 7, "kinetic_energy_and_motion": "O 67%, Ba 26%"}, {"frequency_cm-1": 117, "symmetry": "B1", "area_percent_of_strongest": 4, "kinetic_energy_and_motion": "O 40%, Ba 38%, Al 22%"}, {"frequency_cm-1": 121, "symmetry": "A2", "area_percent_of_strongest": 33, "kinetic_energy_and_motion": "O 46%, Ba 30%, Al 24%"}, {"frequency_cm-1": 133, "symmetry": "A2", "area_percent_of_strongest": 4, "kinetic_energy_and_motion": "Ba 68%, O 18%"}, {"frequency_cm-1": 137, "symmetry": "B2", "area_percent_of_strongest": 6, "kinetic_energy_and_motion": "Ba 43%, O 39%, Al 19%"}, {"frequency_cm-1": 142, "symmetry": "A1", "area_percent_of_strongest": 14, "kinetic_energy_and_motion": "O 55%, Ba 29%, Al 16%"}, {"frequency_cm-1": 234, "symmetry": "B2", "area_percent_of_strongest": 20, "kinetic_energy_and_motion": "O 80%, Al 17%"}, {"frequency_cm-1": 256, "symmetry": "A2", "area_percent_of_strongest": 8, "kinetic_energy_and_motion": "O 87%"}, {"frequency_cm-1": 269, "symmetry": "A1", "area_percent_of_strongest": 44, "kinetic_energy_and_motion": "O 92%"}, {"frequency_cm-1": 288, "symmetry": "B1", "area_percent_of_strongest": 17, "kinetic_energy_and_motion": "O 74%, Al 25%"}, {"frequency_cm-1": 304, "symmetry": "A2", "area_percent_of_strongest": 10, "kinetic_energy_and_motion": "Al 54%, O 45%"}, {"frequency_cm-1": 326, "symmetry": "B2", "area_percent_of_strongest": 7, "kinetic_energy_and_motion": "O 76%, Al 24%"}, {"frequency_cm-1": 350, "symmetry": "A1", "area_percent_of_strongest": 2, "kinetic_energy_and_motion": "O 97%"}, {"frequency_cm-1": 372, "symmetry": "B2", "area_percent_of_strongest": 1, "kinetic_energy_and_motion": "O 92%"}, {"frequency_cm-1": 395, "symmetry": "B1", "area_percent_of_strongest": 6, "kinetic_energy_and_motion": "O 64%, Al 35%"}, {"frequency_cm-1": 400, "symmetry": "A2", "area_percent_of_strongest": 3, "kinetic_energy_and_motion": "O 57%, Al 43%"}, {"frequency_cm-1": 412, "symmetry": "A1", "area_percent_of_strongest": 100, "kinetic_energy_and_motion": "O 89%"}, {"frequency_cm-1": 423, "symmetry": "B1", "area_percent_of_strongest": 10, "kinetic_energy_and_motion": "Al 50%, O 50%"}, {"frequency_cm-1": 431, "symmetry": "A1", "area_percent_of_strongest": 12, "kinetic_energy_and_motion": "O 59%, Al 41%"}, {"frequency_cm-1": 438, "symmetry": "B2", "area_percent_of_strongest": 2, "kinetic_energy_and_motion": "O 60%, Al 40%"}, {"frequency_cm-1": 453, "symmetry": "A2", "area_percent_of_strongest": 9, "kinetic_energy_and_motion": "O 72%, Al 28%"}, {"frequency_cm-1": 568, "symmetry": "B2", "area_percent_of_strongest": 2, "kinetic_energy_and_motion": "Al 60%, O 40%"}, {"frequency_cm-1": 575, "symmetry": "A1", "area_percent_of_strongest": 11, "kinetic_energy_and_motion": "Al 88%; stretches Al–O"}, {"frequency_cm-1": 631, "symmetry": "A2", "area_percent_of_strongest": 2, "kinetic_energy_and_motion": "Al 77%, O 23%; stretches Al–O"}, {"frequency_cm-1": 634, "symmetry": "A1", "area_percent_of_strongest": "<1", "kinetic_energy_and_motion": "Al 76%, O 24%; stretches Al–O"}, {"frequency_cm-1": 643, "symmetry": "B1", "area_percent_of_strongest": "<1", "kinetic_energy_and_motion": "Al 68%, O 32%; stretches Al–O"}, {"frequency_cm-1": 652, "symmetry": "B2", "area_percent_of_strongest": "<1", "kinetic_energy_and_motion": "Al 65%, O 35%; stretches Al–O"}, {"frequency_cm-1": 800, "symmetry": "B1", "area_percent_of_strongest": "<1", "kinetic_energy_and_motion": "O 87%; stretches Al–O"}, {"frequency_cm-1": 822, "symmetry": "A2", "area_percent_of_strongest": 5, "kinetic_energy_and_motion": "O 72%, Al 28%; stretches Al–O"}, {"frequency_cm-1": 824, "symmetry": "A1", "area_percent_of_strongest": 3, "kinetic_energy_and_motion": "O 72%, Al 28%; stretches Al–O"}, {"frequency_cm-1": 837, "symmetry": "B2", "area_percent_of_strongest": 2, "kinetic_energy_and_motion": "O 75%, Al 25%; stretches Al–O"}, {"frequency_cm-1": 852, "symmetry": "B1", "area_percent_of_strongest": 2, "kinetic_energy_and_motion": "O 73%, Al 27%; stretches Al–O"}, {"frequency_cm-1": 871, "symmetry": "B2", "area_percent_of_strongest": "<1", "kinetic_energy_and_motion": "O 81%, Al 19%; stretches Al–O"}, {"frequency_cm-1": 900, "symmetry": "B1", "area_percent_of_strongest": "<1", "kinetic_energy_and_motion": "O 88%; stretches Al–O"}, {"frequency_cm-1": 946, "symmetry": "A2", "area_percent_of_strongest": 2, "kinetic_energy_and_motion": "O 80%, Al 20%; stretches Al–O"}], "optical_modes_by_where_symmetry_allows_them": {"Raman": "9A2", "Raman and infrared": "10A1 + 9B1 + 11B2"}, "mean_electronic_permittivity": 2.87}, "ground_state": {"method": "r²SCAN", "program": "dft", "energy_above_hull_meV_per_atom": 0, "magnetic_order": "none"}, "notes_on_the_results": {"notes": ["Its lines under 50 cm⁻¹ aren't counted among the strongest, in the shares or in the efficiencies. They lie close to the laser's own line, and their areas go nearly as the inverse square of an unsure frequency. As calculated, and in percent of the strongest line above 50 cm⁻¹, the area is 82 at 35 cm⁻¹.", "In the vibration at 412 cm⁻¹, with the largest move of an atom taken as 0.1 Å, the first-order changes of length include +0.02 to +0.03 Å for Al–O (1.75 to 1.76 Å long) and −0.06 to −0.01 Å for Ba–O (2.75 to 3.06 Å long, and changing most at 2.89).", "For the three strongest lines above 50 cm⁻¹, the sites with at least 15% of the kinetic energy are: O1 (47%) and O3 (34%) in the A1 line at 412 cm⁻¹; Ba (91%) in the A1 line at 93 cm⁻¹; O2 (74%) and O3 (18%) in the A1 line at 269 cm⁻¹. An element's sites are numbered in the structure's order.", "Polar modes are given at their transverse frequencies, with only the Raman area that is scattered within about 15 cm⁻¹ of those. Their longitudinal and oblique waves scatter at other frequencies, up to 958 cm⁻¹, and are left out of the lines, the total and the shares."]}, "run_times": {"this_property": ["r²SCAN DFPT Γ-point phonons, permittivity and Born charges with their ground state (14 atoms, 48 k-points, further k-points of its own for the field's response): 25 s on 16 vCPUs (AMD EPYC).", "r²SCAN DFPT Raman tensors and χ⁽²⁾ with their ground state (14 atoms, 18 k-points, 75-point k-mesh for the density and further k-points of its own for the field's response): 23 s on 16 vCPUs (AMD EPYC).", "Together these used 13 vCPU-minutes."]}}